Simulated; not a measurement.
{"formula": "Na2RuO3", "space_group": "C2/c", "property": "magnetic ordering temperature, exchange couplings and magnons", "method": {"name": "r²SCAN fit to collinear orders' energies, with a classical Monte Carlo", "program": "The DFT code and UppASD 6.0.2", "known_error": "On insulators in our tests, it came within a quarter of the measured ordering temperature for 8 of 17, and was mostly too high."}, "notes": ["These values belong to the calculated collinear order, which may well not be the real one, and another order would have others.", "The couplings are from the energies of collinear orders, with the relaxed crystal held. 30 runs were made, in cells of up to 48 atoms. The k-meshes have 36 to 75 points. The order's distortion, which is averaged out of the structure, is left out of these runs too. It lowers the calculated order, so the model can understate that order's stability and its ordering temperature.", "The Curie–Weiss temperature is much rougher than an ordering temperature, and can have the wrong sign where couplings compete.", "With the same couplings, quantum spins S would have mean-field and Curie–Weiss temperatures (S + 1)/S times as large as these classical ones.", "An element's sites are numbered as they come in the structure.", "The remaining notes are on the crystal's structure and ground state.", "r²SCAN can choose the wrong magnetic order, or give one to a crystal that really has none."], "caution": "Some of these results are doubtful; see the notes after them.", "values": {"neel_temperature_K": null}, "structure": {"cell": {"a": 5.424, "b": 9.311, "c": 10.711, "beta": 99.79}, "sites": [["Na", "4c", 0.25, 0.25, 0], ["Na", "4e", 0, 0.5854, 0.25], ["Na", "8f", 0.2386, 0.4201, 0.5012], ["Ru", "4e", 0, 0.2525, 0.25], ["Ru", "4e", 0, 0.9173, 0.25], ["O", "8f", 0.0979, 0.0852, 0.1473], ["O", "8f", 0.1438, 0.4004, 0.146], ["O", "8f", 0.1446, 0.2295, 0.6466]], "relaxed_in": "r²SCAN", "starting_structure": "a measured one from the Crystallography Open Database"}, "measured": ["Measurements find no magnetic order, down to 1.5 K, by neutron diffraction, on a powder (Veiga et al., arXiv:2009.07105, 2020)."], "ground_state": {"method": "r²SCAN", "program": "dft", "energy_above_hull_meV_per_atom": 0, "magnetic_order": "antiferromagnetic"}, "notes_on_the_results": {"notes": ["The fit is too poor for any of the figures below to be given as a value. Such a misfit comes from couplings of more than two spins, from orbitals that are filled differently in different orders, or from longer couplings than could be fitted.", "They are fitted to E = −Σ J e·e over pairs of unit vectors, so a positive J favours parallel spins. There are 7 couplings, out to 5.6 Å, which take in those of longer bonds. Of the couplings, 4 are too small to tell from none, and taken as none. The fit misses the energies by 8.1 meV per spin, where those energies span 69 meV per spin. The spins are Ru1 2.0 and Ru2 2.0 μB, by the orders' net moments.", "The chief couplings in meV, each with the first atom's number of such neighbours and how their spins lie: Ru1–Ru2 +39.2 (1 at 3.12 Å, parallel); Ru2–Ru2 +8.9 (4 at 5.39 Å, half opposed), −14.2 (2 at 5.42 Å, opposed).", "All of one atom's couplings add up to: Ru1 +39.2, Ru2 +67.5 meV. In such a sum each counts as positive where it favours this order. In the model, parallel spins lie 5.3 meV per spin above this order, with the structure held.", "Cooled in UppASD, the model ends in a spiral or canted state, 1.4 meV per spin below this order. That gain is 5.0% of the cooled state's energy. In that state the Ru2–Ru2 pairs at 5.39 Å that are opposed in this order have a mean cosine of +0.31, and the Ru2–Ru2 pairs at 5.39 Å that are parallel in this order have a mean cosine of +0.31. The gain is under twice what the fit misses its own energies by, so it doesn't show which state is really lower.", "In a classical Monte Carlo (UppASD) the cooled state orders at 36 K, against 229 K in mean field. That state isn't the collinear order that was calculated. In one direction its order has next to no stiffness, since its layers or chains are hardly coupled or since couplings cancel, and a lone layer or chain of such spins never quite orders. So the Monte Carlo's figure is only an estimate: the temperature at which the order spreads across the finite sample that was simulated, or across one of its layers. Whether and where the real crystal orders would depend on its anisotropy and on quantum fluctuations, which are left out. The Curie–Weiss temperature is +166 K.", "The remaining notes are on the crystal's structure and ground state.", "In its magnetic order, a distortion strains the crystal by up to 0.8% and shifts atoms by up to 0.05 Å, which is averaged out in the structure that is given.", "Without a U, the gap in r²SCAN of a compound with moments on an open d shell can be several times too narrow.", "The ground state leaves out spin–orbit coupling, which is strong on Ru, and can change or remove the moments, and with them the order and any gap."]}, "run_times": {"this_property": ["r²SCAN single point, 30 runs (spin-polarised): from 12 s (24 atoms, 75 k-points) to 2.1 min (48 atoms, 36 k-points) on 16 vCPUs (AMD EPYC), summing to 25 min.", "UppASD, classical Heisenberg Monte Carlo temperature scan with the model's ground state (8 spins and 16 couplings per cell, supercells of some thousands of spins): 4.0 min on 16 vCPUs (AMD EPYC).", "Together these used 7.6 vCPU-hours."]}}